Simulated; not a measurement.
{"title": "A matched pair for the selective deposition of Ru: Ru(tmm)(CO)₃, with hexyne as the inhibitor, on oxidised TiN and on SiO₂", "precursor": "Ru(tmm)(CO)₃ [tricarbonyl(trimethylenemethane)ruthenium]", "inhibitor": "hexyne [3-hexyne]", "co-reactant": "H₂ [hydrogen]", "series": ["Selective deposition: Ru(tmm)(CO)₃ [tricarbonyl(trimethylenemethane)ruthenium], after hexyne [3-hexyne], on two surfaces. The first is each member in turn, and the second is amorphous SiO₂ with 4.1 OH per nm²", "Selective deposition: Ru(tmm)(CO)₃ [tricarbonyl(trimethylenemethane)ruthenium], after each inhibitor, on two surfaces. The first is TiN(111), with a full layer of O in the places of the next N, and H on one O in three, and the second is amorphous SiO₂ with 4.1 OH per nm²"], "method": "Plane-wave PAW DFT, on periodic slabs. Learned potentials quenched any glass and proposed the poses and paths, and r²SCAN+rVV10 refined the lowest, so it gives the structures, bond lengths and charges. The other functionals' energies are single points on those structures, with hybrids only where the slab has a gap. A lower pose or path may exist, and only a few sorts of first reaction were searched. On a layer those were up to three sorts at what is left of the surface, and one attack on the inhibitor.", "known_errors": "Such calculations failed our test of whether they predict a measured selectivity. A kinetic rule, which we fixed beforehand, turned their energies into a call of growth on one surface, on the other, or with no selectivity. It was right for 22 of 50 published cases (44%), where always saying “no selectivity” is right for 25. Of the 25 selective cases it got 6 and had 3 backwards, and it called 9 of the other 25 selective. Where all the functionals agreed it was right for 19 of 38. On 24 further cases it got 11, as does that same guess. This tests the slabs, the energies and that rule together, and says nothing of any one energy's accuracy. The simpler comparisons of rates that are given here weren't tested themselves, and neither they nor the methods' agreement should be read as a forecast of whether or where a film grows. Each surface is one small, ideal patch, which is taken to stay as it is. A rate is that of the most reactive site that was found, however scarce, so a face with few such sites can seem as reactive as one with many. Steps, grain boundaries, dirt, later reactions, the precursor's decomposition in the gas and the growth of nuclei are left out, so a ratio of first steps' rates isn't a film's selectivity. This method's transition states missed our check against measurements: r²SCAN+rVV10 put 18 of 19, mostly of small molecules on silicon and metals, lower against the gas than experiments do, and was off by 0.38 eV on average (76% of their mean size, or 3.7 decades in a rate at 250 °C), and rev-vdW-DF2 by 0.30 eV (59%). A second check judged r²SCAN+rVV10's mean errors by pass marks that we fixed beforehand. Its measurements are mostly of small molecules, and its desorptions mostly of weakly bound ones, near 200 K. The 55 free-energy barriers to desorption from metals were 22% off, mostly too high, which passes, but is no better than guessing one value for all (rev-vdW-DF2 was 30% off, mostly too low, and misses). Without Au and Ag r²SCAN+rVV10's error is 32%, which would miss. The 31 on bare oxides and graphite were 18% off, which passes (rev-vdW-DF2 was 29% off, and misses). The 20 prefactors of desorption were 1.5 decades off, mostly too high, which only just passes, but is no better than guessing one value for all. The 16 free-energy barriers to a first reaction on metals were 26% off, mostly too low, which misses (rev-vdW-DF2 was 26% off, mostly too low, and misses). The 14 free-energy barriers to a layer's decomposition on metals were 51% off, mostly too high, which misses, and is no better than guessing one value for all (rev-vdW-DF2 was 50% off, and misses). The worst was four times too high, in a perfect layer that left its fragments no free site, and 3 more layers gave no value. The 10 chances that a precursor reacts at a collision were 4.2 decades off, too high in 8, which misses, and is no better than guessing one value for all (rev-vdW-DF2 was 4.0 decades off, too high in 8, and misses). About half of those references are our estimates from the dose that saturates a face, whereas the calculation is for its best site. The 12 chances that H₂ or CH₄ reacts at a collision with a metal were 1.6 decades off, too high in 12, which passes (rev-vdW-DF2 was 1.0 decades off, too high in 10, and passes). The 43 full layers' densities were 27% off, which misses. On metals the outcome was right for 42 of 43 molecules that react on heating, and 18 of 27 that leave whole, which misses. Another 5 of its slowest cases hadn't ended. No rate was checked for a precursor of Mo, Ru or Hf, on a native oxide, or for any precursor on a layer. Our oxidised TiN ends in a closed, ordered layer, in which each O is bonded to three Ti, with no terminal OH or open Ti. In r²SCAN+rVV10 at 250 °C, eight inhibitors reacted 3 to 26 decades more slowly on it than on our amorphous TiO₂, so a real, disordered oxide on TiN may be far more reactive. The SiO₂ slab isn't in its lowest form. The values here count from the slab as it was prepared, unless they say otherwise.", "definitions": "Energies are electronic ones, in eV, with no zero-point term. A binding energy, a top and a reaction energy count from the surface and the molecule apart, and are negative where they lie lower. A reaction's top is its highest saddle, or what stands in for one, and its products may lie higher still. Its barrier is that top above the whole molecule's bound state, as it's given. No barrier was searched between that state and the gas or a path's start, so the desorption barrier is taken as the binding's size. A reaction's values are those of the site where its path was followed, and its product may lie lower at another. A table of the fastest reaction's rates takes each method's own fastest at each temperature. But on a layer each reaction's way in from the gas was followed too, and gives the top where it's the harder step. A layer's loss counts from the intact layer, with any co-reactant apart. It's that of one of the better-held molecules, so a weaker one may go sooner, and the last ones later. A method that has no value for it is given r²SCAN+rVV10's in the fates. Those and the uptakes are a freshly dosed layer's, before any co-reactant. A star marks what is bound to the surface, and ·H a molecule or ligand that has taken up a hydrogen.", "rates": {"about": "Rates are by transition-state theory, from each named method's energies on r²SCAN+rVV10's structures, with a value for each temperature. The spread is the range of the methods' logarithms. rev-vdW-DF2 and optB88-vdW are close kin, so their agreement shows little. Gases are ideal, with their translation, rigid rotation, symmetry number and spin. Calculated vibrations are r²SCAN+rVV10's harmonic ones, of the whole molecule and of the surface's light atoms that it engages. A small imaginary one counts as real, and any under 50 cm⁻¹ is raised to that. Estimated vibrations come from a rule of ours, which turns a gas's rigid motions into soft vibrations and is fitted to calculated ones, so their prefactors are only typical ones. On 919 calculated states, most of them outside that fit, it misses the free energy's thermal part by 12% on average (about 13-fold in a rate at 280 °C), and by far more with bulky ligands, so it's shifted to match a like calculated state where there is one. For a bulky precursor that is bonded or reacting on an insulator's layer, that shift instead comes from fits of ours to how tightly its structure is held, made on about 4,000 calculated states. With each face left out in turn, they miss those states' thermal part by 5% on average (about threefold in a rate at 250 °C). They're less sure in the most crowded states, and at a top that is no saddle. On a conductor's layer the same fits are used, and are less sure, since they were made on insulators. They're corrected there by half of their mean miss on the clean face, for that precursor or else for others. Every site is taken to cover 0.2 nm², to match the calculated one, to ignore its neighbours and to trap each molecule that strikes it while it's empty. Desorption follows from that by detailed balance. “At once” marks a constant over kT/h, about 10¹³ s⁻¹, where this theory fails and no spread is given. A reaction's rate is how fast an unreacted site is converted for good, if that were its only reaction. A product can fall back until its by-product leaves, or until a further step uses it up, which is assumed to take a second. Only the time that a site spends unreacted is counted, so a rate can exceed that step's. A layer's group that leaves as a molecule counts as lost only once it's in the gas. The rate includes the wait for a molecule, so it can't exceed the collisions, and methods that all reach that limit may still differ on the barrier. Tunnelling, other conformers and a weakly bound molecule's free gliding are left out, so the spread isn't the whole error. These are single steps on an ideal face, and not rates of growth.", "celsius": [150, 250, 350], "pressures_Pa": {"precursor": 10, "inhibitor": 100, "co-reactant": 100}}, "surfaces": {"oxidised TiN": {"is": "TiN(111), with a full layer of O in the places of the next N, and H on one O in three", "note": "The full, ordered layer is an idealised ending.", "work_function_eV": {"r²SCAN+rVV10": 3.53}}, "SiO₂": {"is": "amorphous SiO₂ with 4.1 OH per nm²", "note": "This is one patch of 1.5 nm² of one glass, whose sites differ from each other and from other patches'. It has strained small rings, and hollows about 5 Å deep.", "its_form_here": "These are the values of another form of the surface, 0.02 eV below the prepared one in r²SCAN+rVV10, to which it relaxed once a molecule was taken off.", "slab's_band_edges_from_the_vacuum_eV": {"r²SCAN+rVV10": {"highest_filled": -7.92, "lowest_empty": -1.73}, "HSE06-D3(BJ)": {"highest_filled": -8.86, "lowest_empty": -1.55}}}}, "precursor_on_the_clean_surfaces": {"SiO₂": {"whole_molecule": {"shortest_distances_Å": {"its O to the face's H": 2.04}, "bader_charge_of_the_bound_molecule_e": 0.04, "binding_energy_eV": {"r²SCAN+rVV10": -0.86, "rev-vdW-DF2": -0.73, "optB88-vdW": -1.06, "HSE06-D3(BJ)": -0.93, "ωB97M-V": -0.89, "spread": "0.33 eV (38%)"}, "vibrations": "calculated", "desorption": {"log10_prefactor_per_second_at_250_C": 17.6, "log10_rate_constant_per_second": {"r²SCAN+rVV10": [8.8, 10.5, 11.6], "rev-vdW-DF2": [10.3, 11.7, 12.7], "optB88-vdW": [6.3, 8.5, 9.9], "HSE06-D3(BJ)": [7.9, 9.8, 11.0], "ωB97M-V": [8.4, 10.2, 11.4], "spread": [4.0, 3.2, 2.8]}}}, "fastest_reaction_by_r²SCAN+rVV10_at_250_C": {"equation": "O–H* + Ru(tmm)(CO)₃ → O–Ru(CO)₃(tmm·H)*", "doubts": ["Some of these results are doubtful; see the notes after them."], "sort": "addition of the face's O–H to its tmm ligand and its Ru", "lengths_at_its_top_Å": {"O–H, parting": 1.51, "H–C, forming": 1.3, "Ru–O, forming": 3.41}, "bader_charge_of_the_gas's_atoms_at_its_end_e": 0.73, "vibrations": "calculated", "log10_prefactor_per_second_at_250_C": 12.0, "notes_on_the_results": {"doubts": ["By r²SCAN+rVV10 at 250 °C its product mostly falls back, so its rate rests on the assumed further step, and would be higher if that is quicker.", "Its reaction energy is that of a lower form of the product, to which no way was calculated."]}}, "other_reactions": [{"equation": "Ru(tmm)(CO)₃ → Ru(tmm)(CO)₂* + CO", "doubts": ["Some of these results are doubtful; see the notes after them."], "r²SCAN+rVV10": {"reaction_energy_with_the_by_product_in_the_gas_eV": 0.93}, "notes_on_the_results": {"doubts": ["Its saddle is very loose, or another motion's."]}}]}}, "inhibitor_layers": {"oxidised TiN": {"form": "a layer of C₆H₁₁ from hexyne, held by C–O bonds, in place of some of the face's H (hexyne + H* → C₆H₁₁*)", "molecules_in_the_cell": 5, "molecules_per_nm2": 3.1, "height_Å": 5.3, "bonds_to_the_face": {"C–O": {"for_each_molecule": 1.0, "mean_Å": 1.41}}, "share_of_the_face_hidden_from_above": 0.93, "widest_opening_from_above_Å": 1.5, "widest_opening_with_one_missing_Å": 2.4, "face's_protons_left_in_the_cell": {"O–H": 2}, "energy_of_adding_the_first_eV": {"r²SCAN+rVV10": -1.43, "rev-vdW-DF2": -1.33, "optB88-vdW": -1.46, "spread": "0.13 eV (9%)"}, "loss_by_heat": {"equation": "C₆H₁₁O* + H* → C₆H₁₂O", "doubts": ["The C₆H₁₂O that leaves is the enol. The ketone wasn't searched, and may leave sooner.", "Some of these results are doubtful; see the notes after them."], "note": "In r²SCAN+rVV10 its top is crossed far faster than this, and the rate is set by the escape of what leaves.", "reaction_energy_with_the_by_product_adsorbed_eV": {"r²SCAN+rVV10": 1.56, "rev-vdW-DF2": 1.43, "optB88-vdW": 1.44, "spread": "0.13 eV (8%)"}, "reaction_energy_with_the_by_product_in_the_gas_eV": {"r²SCAN+rVV10": 2.71, "rev-vdW-DF2": 2.47, "optB88-vdW": 2.8, "spread": "0.33 eV (12%)"}, "vibrations": "calculated", "notes_on_the_results": {"doubts": ["The step C₆H₁₁O* + H* → C₆H₁₂O uses up a cell's 2 remaining acidic H, so by itself it can take at most 2 of its 5 molecules, and only thins the layer.", "The layer is crowded, in that its weakest molecule gains up to 0.3 eV less than a lone one in r²SCAN+rVV10. Any one molecule's loss can relieve that, so a fast loss may only thin the layer.", "This layer's loss to H₂ begins with a plain C–O scission, over a far lower top. That wasn't searched as a loss by heat, so the layer may go far sooner than this."]}}, "loss_by_H₂": {"equation": "C₆H₁₁* + H₂ → C₆H₁₂ + H*", "doubts": ["The C₆H₁₂O that leaves is the enol. The ketone wasn't searched, and may leave sooner.", "Some of these results are doubtful; see the notes after them."], "reaction_energy_with_the_by_product_in_the_gas_eV": {"rev-vdW-DF2": -0.58, "optB88-vdW": -0.28}, "vibrations": "calculated", "log10_rate_per_molecule_per_second": {"rev-vdW-DF2": [-10.0, -7.0, -4.9], "optB88-vdW": [-9.7, -6.7, -4.6]}, "notes_on_the_results": {"doubts": ["Another proposed path, which might be lower, came to nothing in DFT.", "The layer is crowded, in that its weakest molecule gains up to 0.3 eV less than a lone one in r²SCAN+rVV10. Any one molecule's loss can relieve that, so a fast loss may only thin the layer."]}}}, "SiO₂": {"form": "a layer of C₆H₁₁ from hexyne, held by C–O bonds, in place of some of the face's H (hexyne + H* → C₆H₁₁*)", "doubts": ["Some of these results are doubtful; see the notes after them."], "molecules_in_the_cell": 5, "molecules_per_nm2": 3.4, "height_Å": 4.4, "bonds_to_the_face": {"C–O": {"for_each_molecule": 1.0, "mean_Å": 1.39}}, "share_of_the_face_hidden_from_above": 0.94, "widest_opening_from_above_Å": 1.2, "widest_opening_with_one_missing_Å": 4.1, "face's_protons_left_in_the_cell": {"O–H": 1}, "energy_of_adding_the_first_eV": {"r²SCAN+rVV10": -1.68, "rev-vdW-DF2": -1.61, "optB88-vdW": -1.79, "HSE06-D3(BJ)": -1.78, "ωB97M-V": -1.64, "spread": "0.18 eV (11%)"}, "notes_on_the_results": {"doubts": ["By r²SCAN+rVV10 this form wouldn't be taken up in 100 s at 100 Pa and then stay for a second, between 100 and 300 °C, so the layer may not form.", "The layer with a hole lies 0.3 eV above the best packing of as many molecules, and one of its face's atoms is 1.6 Å from its place on the clean face. So the hole may be more reactive than a site that was never filled."]}}}, "precursor_on_a_full_layer": {"oxidised TiN": {"note": "These take the layer as given, though r²SCAN+rVV10 doesn't show it to stay at 250 or 350 °C.", "not_searched": ["No attack on the inhibitor was searched, since none of the usual sorts suits it and this precursor."], "whole_molecule": {"shortest_distances_Å": {"its O to an inhibitor's H": 2.62}, "height_of_its_Ru_above_the_undisturbed_layer's_highest_heavy_atom_Å": 2.6, "bader_charge_of_the_bound_molecule_e": -0.02, "binding_energy_eV": {"r²SCAN+rVV10": -0.44, "rev-vdW-DF2": -0.34, "optB88-vdW": -0.54, "spread": "0.20 eV (45%)"}, "vibrations": "estimated", "desorption": {"log10_rate_constant_per_second": {"r²SCAN+rVV10": ["at once", "at once", "at once"], "rev-vdW-DF2": ["at once", "at once", "at once"], "optB88-vdW": [12.4, "at once", "at once"]}}}}, "SiO₂": "It wasn't calculated, since this layer isn't shown to stay at any of these temperatures, by any of the methods."}, "precursor_on_a_layer_with_one_molecule_missing": {"oxidised TiN": {"note": "These take the layer as given, though r²SCAN+rVV10 doesn't show it to stay at 250 or 350 °C.", "not_searched": ["No attack on the inhibitor was searched, since none of the usual sorts suits it and this precursor."], "whole_molecule": {"shortest_distances_Å": {"its O to the face's H": 2.45}, "height_of_its_Ru_above_the_undisturbed_layer's_highest_heavy_atom_Å": 1.9, "bader_charge_of_the_bound_molecule_e": -0.01, "binding_energy_eV": {"r²SCAN+rVV10": -0.53, "rev-vdW-DF2": -0.4, "optB88-vdW": -0.65, "spread": "0.25 eV (47%)"}, "vibrations": "estimated", "desorption": {"log10_rate_constant_per_second": {"r²SCAN+rVV10": [12.5, "at once", "at once"], "rev-vdW-DF2": ["at once", "at once", "at once"], "optB88-vdW": [11.1, 12.4, "at once"]}}}}, "SiO₂": "It wasn't calculated, since this layer isn't shown to stay at any of these temperatures, by any of the methods."}, "run_times": {"about": "Measured hours of all the calculations that this pair draws on, most of which other records share. A card is a GPU.", "programs": ["dft", "dft", "PET-MAD-S 1.6.0", "dft-python", "simple-dftd3 1.7"], "r²SCAN+rVV10": {"core_hours": 3274.38, "card_hours": 0.25}, "rev-vdW-DF2": {"core_hours": 300.07}, "optB88-vdW": {"core_hours": 322.0}, "HSE06-D3(BJ)": {"core_hours": 1.45, "card_hours": 0.14}, "ωB97M-V": {"core_hours": 5.39, "card_hours": 0.28}, "searches, and other runs": {"core_hours": 1126.82, "card_hours": 0.22}}}